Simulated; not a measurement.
{"formula": "CuInSe2", "space_group": "I-42m", "property": "spin–orbit splittings at the band edges", "method": {"name": "r²SCAN with spin–orbit coupling", "program": "dft", "known_error": "In our tests on 11 semiconductors with no atom heavier than tellurium, r²SCAN's split-off energies were typically 5% under the measured ones (in Carrier and Wei, arXiv:cond-mat/0403409), while its gaps are usually too narrow, and its spin splittings have had only one test against measurement (Sakano et al., arXiv:1205.3005)."}, "notes": ["The bands, and so the gap, were made self-consistent with spin–orbit coupling, with no atom moved.", "Coordinates of k are in the reciprocal axes of the conventional cell.", "The remaining notes are on the crystal's structure and ground state.", "r²SCAN+rVV10 puts Cu's and Ag's filled d levels too high, so such a compound's gap is typically 0.6 to 1.1 eV too narrow, and can close."], "values": {"r²SCAN_gap_without_the_coupling_eV": 1.4, "r²SCAN_gap_with_the_coupling_eV": 1.39, "valence_top_at": "near k = (0.33, 0, 1)", "conduction_bottom_at": "Γ", "valence_spin_splitting_meV": 18, "conduction_spin_splitting_meV": 0, "conduction_spin_splitting_coefficient_α_eV_Å": 0.1}, "measured": ["Measured on CuInSe2 (tetragonal, I-42d): band gap 1.01 eV (direct).", "Measured on CuInSe2 (phase not stated): band gap 1.04 eV (direct, p-type).", "Measured on CuInSe2 (phase not stated): band gap 1.04 eV (bulk)."], "structure": {"cell": {"a": 5.754, "c": 12.373}, "sites": [["Cu", "4e", 0, 0, 0.1001], ["In", "4d", 0, 0.5, 0.25], ["Se", "8i", 0.2231, 0.2231, 0.3831]], "relaxed_in": "r²SCAN+rVV10", "starting_structure": "a calculated one from the Open Quantum Materials Database"}, "ground_state": {"method": "r²SCAN+rVV10", "program": "dft", "energy_above_hull_meV_per_atom": 92, "magnetic_order": "none"}, "notes_on_the_results": {"notes": ["Without the coupling, neither edge is a threefold level that lies clear of the other bands, so no split-off energy is given.", "Spins at the valence edge: the band's two branches lie 18 meV apart. The edge is a valley away from the k-points at which time reversal makes them meet, so it has no linear coefficient.", "Spins at the conduction edge: the band's two branches lie within 1 meV of each other. Near Γ they part by 2αk, with a linear coefficient α of 0.10 eV Å across [0 0 1] and next to nothing along it. The spins turn the opposite way to k as k goes round the point, in Dresselhaus's pattern. Their component along any one axis makes up at most 50% of their squared length, with each direction of k weighted by its splitting squared. Rashba's pattern makes up 0% of the spins' squared length, with the same weights.", "The remaining notes are on the crystal's structure and ground state.", "The crystal lies 92 meV per atom above another structure of this formula, a measured one (COD 1563481) in space group I-42d."]}, "run_times": {"this_property": ["r²SCAN single point, 2 runs (8 atoms): 10 s (75 k-points) and 17 s (200 k-points) on 4 vCPUs (AMD EPYC).", "r²SCAN single point with band energies, 3 runs (8 atoms, 75 k-points): from 17 s (bands at 28 k-points) to 20 s (bands at 50 k-points) on 4 vCPUs (AMD EPYC), summing to 55 s.", "r²SCAN+SOC single point with band energies (8 atoms, 75 k-points, with a search for the band edges over many further k-points): 28 s on 16 vCPUs (AMD EPYC).", "Together these used 13 vCPU-minutes."]}}